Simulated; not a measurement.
{"formula": "MgCO3", "space_group": "R-3c", "property": "the electronic and static permittivities, Born charges and optical vibrations at Γ", "method": {"name": "the dielectric response, starting from the crystal as relaxed in PBE0", "program": "our DFT code", "run_in": "PBE0", "as_run": ["Our DFT code calculated the response to a field and the vibrations at Γ by perturbation theory in PBE0, for the relaxed crystal."], "by_quantity": ["birefringence: PBE0, of the electrons alone, at long wavelengths; in size", "refractive index: PBE0, of the electrons alone, at long wavelengths"], "in_general": "Perturbation theory gives the electronic permittivity and, except in most magnets, the Born charges. Where it can't take the ground state's functional, another stands in. Harmonic vibrations give the ions' part. Against measurements, r²SCAN's electronic permittivity was typically 5% off (HSE06's 2%), at worst 31% high or 66% low, and the top frequency 3%. Across 120 crystals, r²SCAN's static permittivity was typically 4% off below 20, and 21% above. Our DFT code gives the electrons' response and force constants. A repeat uses VASP. Our own scripts take slopes where runs give only forces or Berry phases, impose symmetry and sum rules, find the modes, and apply Gonze and Lee's formulas."}, "notes": ["Our DFT code calculated the response to a field and the vibrations at Γ by perturbation theory in PBE0, for the relaxed crystal."], "structure": {"cell": {"a": 4.633, "c": 15.055}, "sites": [["Mg", "6b", 0, 0, 0], ["C", "6a", 0, 0, 0.25], ["O", "18e", 0.2759, 0, 0.25]], "relaxed_in": "PBE0", "starting_structure": "a measured one from the Crystallography Open Database"}, "values": {"electronic_permittivity": 2.61, "static_permittivity": 6.7, "refractive_index": 1.614, "birefringence": 0.17, "lowest_optical_vibration_at_Γ_in_cm⁻¹": 211, "highest_vibration_at_Γ_without_the_longitudinal_shift_in_cm⁻¹": 1497, "highest_vibration_at_Γ_with_the_longitudinal_shift_in_cm⁻¹": 1649}, "notes_on_the_results": {"notes": ["Electronic permittivity ε∞, with the ions held: 2.79 in the plane of a and b and 2.25 along c, with a mean of 2.61. Well below the gap and above the vibrations, the mean gives a refractive index of 1.614, and the birefringence is 0.170, with the lower index for a field along c.", "Born charges in e, as means over directions: Mg +2.24, C +2.27 (principal values +0.57, +3.12 and +3.12), O −1.50 (principal values −2.43, −1.24 and −0.85).", "Static permittivity, with the ions free and the cell held: 7.22 in the plane of a and b and 5.68 along c, with a mean of 6.71. Of the 4.10 that the ions add to the mean, 1.73 comes from the vibration at 352 cm⁻¹ (kinetic energy 58% Mg and 38% O), 0.74 from that at 235 cm⁻¹ (62% O and 36% Mg) and 0.55 from that at 231 cm⁻¹ (84% O and 16% Mg). The polar vibrations' mean frequency, weighted by what each adds and taken over inverse squares, is 308 cm⁻¹.", "Optical vibrations at Γ, without the longitudinal shift, run from 211 to 1497 cm⁻¹, and number 27. The lowest one's kinetic energy is 82% O and 18% C, and the highest one's 75% C and 25% O. With the field that a long polar wave brings, the highest frequency in any direction is 1649 cm⁻¹."]}, "run_times": {"this_calculation": ["Our DFT code, PBE0 DFPT Γ-point phonons with their ground state (10 atoms, 108 k-points): 3.7 min on 16 vCPUs (AMD EPYC).", "Our DFT code, PBE0 single point (10 atoms, 25 k-points): 9 s on 16 vCPUs (AMD EPYC).", "Our DFT code, PBE0 DFPT permittivity and Born charges with their ground state (10 atoms, 25 k-points): 22 s on 16 vCPUs (Intel Xeon).", "Together these used 67 vCPU-minutes."]}}